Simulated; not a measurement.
{"material": "amorphous SiO₂/largely crystalline HfO₂ with an oxide layer of 75% V and 25% Y", "family": "dipole layers between amorphous silica and largely crystalline hafnia", "design": {"dopant": "V", "codopant": "Y", "share": 25}, "added_cations_1e14_per_cm2": {"V": 5.44, "Y": 1.81}, "method": "Learned potentials made this structure. NEP89 quenched the two films, and PET-MAD relaxed them, and then, with every mass set to 25 u, melted the middle of the stack at 5000 K, held it at 3200 K for 4.5 ps, cooled it to 1400 K in 9 ps and then to 100 K, and relaxed it. r²SCAN at 500 eV (PAW, Γ point, dipole correction) then relaxed it for up to 12 steps, towards 0.12 eV/Å. Atoms tagged 0 stayed where the potentials put them, and those tagged 2 moved as one body. The undoped stacks' and crystalline oxides' values were calculated beforehand in the DFT code, with the same PAW files. A threshold shift is the vacuum step of a blank, which is the same stack with a layer of HfO₂, less this stack's.", "check_against_measurements": "This method missed its check: for six elements, differences between mean shifts were 0.32 V off, where 0.25 was allowed and predicting no change gives 0.44. That supports a large change's direction, and not its size. The other quantities are unchecked. No measured shift was compared for V. Measured with Y alone, in other stacks: −0.14 V for 0.1 nm of its oxide, and −0.22 V for 0.7 nm (Zheng et al., IEEE Transactions on Electron Devices, 2022).", "limits": "There is no silicon channel, gate metal or fixed charge, and the layer was put at the interface by hand. The potentials have no explicit long-range electrostatics. PET-MAD's energies favour large dipoles more than r²SCAN's do, so it probably exaggerates differences between layers. The slab's free faces can set its gap. The melt's height is fixed by an assumed volume for each oxide, which the added thickness mostly repeats.", "note": "This is one small glass. Its step scatters from glass to glass by 0.6 to 1.2 V, depending on the layer, so only the mean of many is a prediction. A state's shares are as the DFT code divides it among the atoms, and another division would give other shares.", "zero_of_the_shifts": "The blank only adds HfO₂ to HfO₂, which should shift nothing, yet its vacuum step lies 0.26 ± 0.05 V from that of the stack with no layer, for an unknown cause. So the zero of these shifts is unsure by about that much, and those from the blank were mostly more negative than the measured ones.", "threshold_shift_of_all_cells_V": {"mean": -0.318, "standard_error": 0.074, "cells": 126, "mean_from_the_stack_with_no_layer": -0.05}, "r2SCAN": {"vacuum_step_hafnia_less_silica_eV": -0.65, "slab_gap_eV": 1.745, "highest_filled_state_shares": {"Si": 0.0, "O": 0.95, "Hf": 0.05, "V": 0.0, "Y": 0.0}, "lowest_empty_state_shares": {"Si": 0.0, "O": 0.23, "Hf": 0.03, "V": 0.74, "Y": 0.01}, "threshold_shift_V": -1.145, "largest_force_left_eV_per_angstrom": 0.096, "dopants": {"V": {"effective_coordination_number": 4.01, "oxygen_bond_angstrom": 1.725, "share_of_its_oxygens_on_Si": 0.04, "share_of_its_oxygens_on_Hf": 0.65}, "Y": {"effective_coordination_number": 4.72, "oxygen_bond_angstrom": 2.215, "share_of_its_oxygens_on_Si": 0.1, "share_of_its_oxygens_on_Hf": 0.4}}, "Si_O_Si_bridges": 47, "oxygens_on_one_Si": 2, "O_O_bonds": 0}, "structure_from_the_learned_potentials": {"cell_angstrom": [10.5, 10.5, 30.0], "elements": "Si O O Si O O Si O O O O O O O O O O O Si Si O Si O O O O Si Si O O Si O O Si Si O Si O Si Si O O O O Si Si O O O O O O O Si Si O O O Si Si Si O O Si O O O Si O O O Si O O O O Hf O O O O Hf O O O O Hf O O O O O O Hf O Hf O O Hf O O O O Hf Hf Hf Hf Hf O Hf Hf Hf Hf O Hf Hf Hf O Hf O O O O Hf O Hf O O O O O O O O O O Hf O O Hf O Hf O O O V O O O V O V V O O V O O O O O O O O V O Y Y O O", "tags": "00100110100011011001000010011011101100100111100001101101110010010111010111121121111211222212122221221222112121112122112211122111221212221122211211111111111111111111111111", "positions_angstrom": [[9.808, 4.388, 6.082], [6.827, 3.411, 7.876], [9.676, 6.406, 11.982], [0.954, 9.727, 6.53], [6.502, 7.398, 5.534], [4.907, 6.709, 9.944], [3.01, 4.503, 9.24], [2.878, 5.903, 8.438], [8.696, 7.472, 9.845], [0.759, 0.532, 5.544], [5.803, 4.938, 6.086], [9.678, 7.114, 7.538], [5.36, 5.654, 12.312], [4.185, 1.178, 11.664], [9.866, 4.404, 7.697], [3.064, 8.365, 9.297], [9.492, 1.364, 11.931], [4.779, 7.23, 7.371], [6.358, 0.833, 6.518], [8.502, 0.272, 11.217], [8.28, 4.0, 5.688], [10.03, 7.358, 5.975], [0.396, 3.266, 5.59], [7.738, 0.859, 7.417], [6.452, 4.461, 10.261], [0.888, 8.255, 5.849], [6.811, 3.658, 6.28], [10.079, 6.937, 10.532], [2.371, 9.888, 11.327], [4.859, 0.7, 7.234], [0.118, 4.198, 9.085], [3.141, 7.326, 11.746], [5.916, 3.003, 12.342], [3.263, 0.778, 7.668], [5.844, 3.431, 9.143], [3.291, 4.839, 10.825], [3.914, 7.117, 8.714], [10.159, 9.804, 7.552], [5.714, 1.665, 11.427], [6.037, 6.415, 6.729], [4.265, 3.652, 8.695], [10.435, 3.766, 12.453], [5.888, 1.982, 9.848], [1.657, 3.704, 8.968], [4.18, 6.138, 11.292], [0.844, 1.93, 6.395], [7.196, 6.24, 7.888], [6.655, 10.052, 5.537], [10.175, 5.834, 5.408], [1.558, 1.895, 11.298], [0.16, 5.643, 9.78], [2.39, 1.992, 6.958], [0.768, 8.015, 10.605], [2.785, 0.889, 10.871], [7.415, 8.677, 5.931], [8.674, 9.34, 11.875], [9.934, 3.09, 10.041], [3.094, 0.937, 9.279], [9.21, 0.554, 8.064], [8.287, 7.394, 8.306], [0.033, 2.49, 11.438], [6.299, 2.237, 5.673], [8.869, 8.301, 5.287], [2.328, 8.387, 10.764], [10.222, 1.77, 7.594], [7.889, 4.701, 12.583], [6.93, 0.619, 11.708], [6.443, 4.473, 11.896], [7.6, 8.695, 7.574], [8.878, 0.357, 9.635], [2.43, 9.941, 7.198], [9.475, 5.028, 12.794], [9.44, 9.97, 17.311], [8.549, 8.746, 19.993], [6.326, 0.037, 21.051], [6.24, 9.036, 24.702], [4.66, 1.158, 20.567], [1.56, 9.739, 18.129], [2.742, 9.038, 24.704], [6.19, 2.64, 20.83], [0.799, 8.605, 20.213], [7.576, 6.166, 16.867], [3.879, 7.617, 18.651], [4.487, 6.633, 22.699], [7.187, 4.587, 15.488], [4.561, 2.232, 18.852], [4.485, 2.635, 24.276], [9.738, 6.597, 24.661], [0.989, 9.358, 22.891], [2.739, 3.784, 24.713], [0.259, 1.406, 18.819], [6.236, 1.342, 24.647], [2.915, 0.215, 20.935], [2.739, 10.473, 23.17], [0.981, 1.387, 22.691], [6.241, 10.473, 23.174], [4.485, 1.382, 22.69], [6.221, 5.346, 20.968], [9.74, 10.477, 23.177], [9.74, 9.04, 24.708], [9.714, 5.938, 20.816], [4.49, 9.356, 22.885], [7.989, 1.386, 22.694], [4.49, 7.889, 24.28], [6.707, 9.193, 19.136], [5.489, 0.996, 17.425], [0.986, 2.635, 24.281], [4.397, 6.558, 20.515], [6.234, 3.784, 24.703], [1.134, 6.678, 20.694], [7.843, 6.619, 20.258], [5.977, 3.932, 19.324], [7.992, 7.889, 24.281], [2.948, 7.878, 21.01], [6.237, 5.224, 23.18], [2.738, 5.224, 23.186], [2.854, 9.219, 19.549], [2.142, 5.32, 16.432], [0.99, 7.891, 24.286], [9.737, 1.344, 24.651], [3.468, 7.849, 15.855], [1.325, 6.514, 18.631], [7.476, 5.168, 18.721], [9.739, 5.227, 23.187], [7.992, 6.635, 22.698], [3.913, 6.217, 17.129], [9.583, 0.414, 20.939], [4.504, 5.196, 18.884], [7.99, 4.109, 22.893], [7.993, 9.358, 22.888], [2.688, 5.386, 21.041], [2.739, 6.596, 24.657], [9.576, 5.725, 16.862], [2.735, 1.342, 24.641], [0.988, 4.11, 22.899], [6.242, 6.593, 24.651], [7.884, 1.442, 20.628], [7.206, 0.712, 18.773], [4.484, 4.106, 22.888], [7.987, 2.638, 24.28], [9.736, 3.786, 24.713], [10.131, 9.854, 19.309], [8.763, 2.976, 19.605], [0.985, 6.638, 22.703], [6.267, 9.536, 17.056], [5.051, 8.791, 15.917], [5.68, 6.993, 16.451], [5.588, 1.886, 15.52], [6.517, 2.968, 17.542], [9.945, 2.752, 18.377], [9.265, 2.32, 16.819], [9.535, 0.679, 16.107], [9.973, 7.11, 15.049], [0.556, 0.56, 15.413], [4.035, 10.271, 16.298], [5.972, 3.502, 15.973], [10.195, 8.352, 14.008], [0.586, 4.036, 18.233], [8.263, 7.483, 15.374], [4.698, 10.18, 19.061], [8.367, 0.373, 14.946], [7.531, 7.528, 18.294], [4.606, 4.436, 16.242], [5.707, 8.964, 14.414], [0.764, 5.606, 17.356], [6.055, 7.807, 20.451], [7.921, 9.107, 13.81], [1.876, 9.411, 16.094], [0.71, 7.462, 16.205], [9.954, 5.516, 14.271]]}, "structure_after_r2SCAN": {"cell_angstrom": [10.5, 10.5, 30.0], "elements": "Si O O Si O O Si O O O O O O O O O O O Si Si O Si O O O O Si Si O O Si O O Si Si O Si O Si Si O O O O Si Si O O O O O O O Si Si O O O Si Si Si O O Si O O O Si O O O Si O O O O Hf O O O O Hf O O O O Hf O O O O O O Hf O Hf O O Hf O O O O Hf Hf Hf Hf Hf O Hf Hf Hf Hf O Hf Hf Hf O Hf O O O O Hf O Hf O O O O O O O O O O Hf O O Hf O Hf O O O V O O O V O V V O O V O O O O O O O O V O Y Y O O", "tags": "00100110100011011001000010011011101100100111100001101101110010010111010111121121111211222212122221221222112121112122112211122111221212221122211211111111111111111111111111", "positions_angstrom": [[9.808, 4.388, 6.082], [6.827, 3.411, 7.876], [9.652, 6.353, 12.048], [0.954, 9.727, 6.53], [6.502, 7.398, 5.534], [4.892, 6.692, 9.95], [2.999, 4.498, 9.228], [2.878, 5.903, 8.438], [8.689, 7.432, 9.855], [0.759, 0.532, 5.544], [5.803, 4.938, 6.086], [9.678, 7.114, 7.538], [5.319, 5.603, 12.317], [4.158, 1.143, 11.649], [9.866, 4.404, 7.697], [3.044, 8.347, 9.304], [9.473, 1.295, 11.92], [4.779, 7.23, 7.371], [6.358, 0.833, 6.518], [8.474, 0.187, 11.24], [8.28, 4.0, 5.688], [10.03, 7.358, 5.975], [0.396, 3.266, 5.59], [7.738, 0.859, 7.417], [6.443, 4.434, 10.268], [0.888, 8.255, 5.849], [6.811, 3.658, 6.28], [10.049, 6.885, 10.587], [2.336, 9.862, 11.32], [4.859, 0.7, 7.234], [0.1, 4.168, 9.092], [3.138, 7.314, 11.755], [5.888, 2.948, 12.318], [3.263, 0.778, 7.668], [5.838, 3.419, 9.139], [3.264, 4.829, 10.815], [3.914, 7.117, 8.714], [10.159, 9.804, 7.552], [5.688, 1.619, 11.391], [6.037, 6.415, 6.729], [4.265, 3.652, 8.695], [10.385, 3.706, 12.436], [5.848, 1.964, 9.818], [1.645, 3.7, 8.955], [4.158, 6.116, 11.294], [0.844, 1.93, 6.395], [7.196, 6.24, 7.888], [6.655, 10.052, 5.537], [10.175, 5.834, 5.408], [1.53, 1.862, 11.284], [0.117, 5.589, 9.83], [2.39, 1.992, 6.958], [0.751, 7.951, 10.648], [2.757, 0.859, 10.864], [7.415, 8.677, 5.931], [8.603, 9.284, 11.98], [9.92, 3.032, 10.019], [3.078, 0.922, 9.275], [9.21, 0.554, 8.064], [8.287, 7.394, 8.306], [-0.004, 2.431, 11.425], [6.299, 2.237, 5.673], [8.869, 8.301, 5.287], [2.307, 8.355, 10.77], [10.222, 1.77, 7.594], [7.838, 4.66, 12.603], [6.9, 0.582, 11.638], [6.404, 4.426, 11.902], [7.6, 8.695, 7.574], [8.873, 0.275, 9.639], [2.43, 9.941, 7.198], [9.43, 4.953, 12.832], [9.318, 9.562, 17.555], [8.471, 8.302, 20.211], [6.23, -0.376, 21.283], [6.156, 8.592, 24.937], [4.559, 0.755, 20.806], [1.502, 9.337, 18.35], [2.658, 8.594, 24.939], [6.112, 2.228, 21.056], [0.717, 8.15, 20.404], [7.511, 5.794, 17.086], [3.89, 7.25, 18.897], [4.402, 6.189, 22.934], [7.111, 4.206, 15.726], [4.488, 1.838, 19.084], [4.4, 2.191, 24.511], [9.654, 6.153, 24.896], [0.904, 8.913, 23.126], [2.654, 3.339, 24.948], [0.238, 1.009, 19.072], [6.152, 0.898, 24.882], [2.837, -0.225, 21.172], [2.654, 10.028, 23.405], [0.896, 0.943, 22.926], [6.156, 10.029, 23.409], [4.4, 0.938, 22.925], [6.142, 4.913, 21.193], [9.655, 10.033, 23.412], [9.656, 8.596, 24.943], [9.636, 5.515, 21.034], [4.405, 8.911, 23.12], [7.904, 0.942, 22.929], [4.406, 7.445, 24.515], [6.582, 8.764, 19.394], [5.413, 0.597, 17.676], [0.902, 2.191, 24.516], [4.327, 6.146, 20.762], [6.149, 3.34, 24.938], [1.06, 6.228, 20.92], [7.772, 6.202, 20.496], [5.903, 3.538, 19.554], [7.907, 7.445, 24.516], [2.852, 7.441, 21.235], [6.152, 4.779, 23.414], [2.653, 4.78, 23.421], [2.774, 8.794, 19.784], [2.059, 4.971, 16.576], [0.905, 7.447, 24.52], [9.652, 0.9, 24.886], [3.418, 7.482, 16.105], [1.352, 6.09, 18.827], [7.416, 4.753, 18.926], [9.654, 4.783, 23.422], [7.908, 6.191, 22.933], [3.834, 5.844, 17.373], [9.486, -0.019, 21.152], [4.437, 4.811, 19.112], [7.905, 3.665, 23.128], [7.908, 8.914, 23.123], [2.619, 4.95, 21.265], [2.654, 6.152, 24.892], [9.527, 5.404, 17.022], [2.65, 0.898, 24.876], [0.903, 3.666, 23.134], [6.157, 6.149, 24.886], [7.789, 1.029, 20.871], [7.117, 0.284, 19.016], [4.4, 3.662, 23.123], [7.902, 2.193, 24.515], [9.652, 3.342, 24.948], [10.048, 9.426, 19.544], [8.705, 2.547, 19.847], [0.9, 6.194, 22.938], [6.184, 9.112, 17.305], [5.015, 8.396, 16.141], [5.603, 6.586, 16.67], [5.513, 1.506, 15.744], [6.447, 2.566, 17.778], [9.899, 2.343, 18.633], [9.157, 1.911, 17.1], [9.437, 0.287, 16.378], [9.881, 6.844, 15.276], [0.468, 0.203, 15.709], [3.995, 9.894, 16.512], [5.901, 3.111, 16.22], [10.082, 8.105, 14.231], [0.5, 3.668, 18.403], [8.179, 7.179, 15.606], [4.609, 9.799, 19.291], [8.287, 0.017, 15.172], [7.407, 7.113, 18.533], [4.538, 4.053, 16.508], [5.706, 8.584, 14.647], [0.712, 5.234, 17.537], [5.992, 7.389, 20.741], [7.899, 8.832, 13.941], [1.862, 9.091, 16.313], [0.64, 7.156, 16.417], [9.861, 5.326, 14.351]]}, "run_times": ["melt and quench of 2 cells with the learned potential PET-MAD, 64 runs (170 atoms): 2,615 to 6,395 s each on 4 vCPUs (AMD EPYC, Intel Xeon).", "r²SCAN relaxation, 128 runs (170 atoms): 99 to 728 s each on 16 vCPUs (AMD EPYC, Intel Xeon).", "HSE06 single point, 4 runs (170 atoms): 606 to 1,028 s each on 16 vCPUs (AMD EPYC, Intel Xeon)."]}